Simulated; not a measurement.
{"formula": "CaVF6", "space_group": "P-1", "property": "refractive index and optical absorption", "method": {"name": "r²SCAN+U by independent particles, moved to HSE06's gap, without excitons, local fields, phonons or spin–orbit coupling", "program": "dft", "known_error": "We have no test on magnets, and in our tests on 54 other crystals with direct gaps over 1.2 eV, it missed the refractive index measured below the gap by 3% on average."}, "notes": ["The onsets share the error of HSE06's gap. In our tests on 44 magnetic insulators of 3d metals, HSE06 missed the measured gap, mostly an edge of absorption, by 0.7 eV on average, and was usually too wide.", "Coordinates of k are in the reciprocal axes of the conventional cell.", "The remaining notes are on the crystal's structure and ground state.", "The crystal's structure is within 0.1 Å of space group R-3.", "In our tests on five chlorides and bromides, the gap in r²SCAN with a U was up to 1.5 eV too narrow. We have tested no fluoride, whose gap may be several eV too narrow.", "r²SCAN+U can choose the wrong magnetic order, or give one to a crystal that really has none.", "A U can give moments to a compound with one d electron that really has none, as it does the metal SrVO₃, and VO₂, whose ions really pair.", "With a U, an order of the d orbitals can distort a crystal far more than it really does."], "caution": "Some of these results are doubtful; see the notes after them.", "structure": {"cell": {"a": 5.362, "b": 5.362, "c": 5.699, "alpha": 62.45, "beta": 62.12, "gamma": 60.53}, "sites": [["Ca", "1a", 0, 0, 0], ["V", "1h", 0.5, 0.5, 0.5], ["F", "2i", 0.1621, 0.7211, 0.7267], ["F", "2i", 0.2832, 0.6158, 0.2721], ["F", "2i", 0.3909, 0.167, 0.7203]], "relaxed_in": "r²SCAN+U (U = 1 eV on V)", "starting_structure": "a calculated one from the Open Quantum Materials Database"}, "values": {"refractive_index_at_long_wavelengths": 1.5, "electronic_permittivity": 2.26, "refractive_index_at_589_nm": 1.52, "refractive_index_at_589_nm_by_polarisation": {"at 60° from b": 1.51, "at 27° from a": 1.52, "at 41° from c": 1.53}, "birefringence_at_long_wavelengths": 0.018, "birefringence_at_589_nm": 0.019, "abbe_number": 41, "onset_of_direct_absorption_at_1_per_μm_eV": 3.39, "onset_above_band_gap_eV": 0.06, "onset_of_direct_absorption_at_10_per_μm_eV": 6.42, "direct_absorption_at_589_nm_per_μm": 0, "efficiency_of_an_ideal_solar_cell_0.5_μm_thick_by_direct_absorption_percent": 0.7}, "ground_state": {"method": "r²SCAN+U", "program": "dft", "energy_above_hull_meV_per_atom": 0, "magnetic_order": "ferromagnetic", "kind_of_order_is_decided_in_this_method": false}, "notes_on_the_results": {"notes": ["Every transition is moved up by 1.92 eV, which makes the least direct gap 3.37 eV, as in HSE06. The band gap in HSE06 is 3.33 eV, and without phonons nothing is absorbed between the two.", "The transition across r²SCAN+U's least direct gap, at a point near k = (0.11, 0.38, 0.43), is forbidden or nearly so: its Kane energy 2|p|²/m is under 0.01 eV. No transition at that point up to 3.0 eV higher has a mean Kane energy of 1 eV.", "The polarisations' onsets lie close together: their spread, from where one reaches 1 per μm to where all do, is 0.04 eV.", "Up to 10 eV, the mean ε₂, smoothed, has peaks of 2.0 at 6.8 eV and 1.2 at 8.8 eV.", "The shift exceeds the gap that it corrects, so the strength of the absorption near the edge is uncertain. Where that absorption is strong, the index is uncertain too, even at long wavelengths. In a magnet one shift for all transitions is crude, and those within an ion's own shell, which colour many such crystals, are missing.", "The remaining notes are on the crystal's structure and ground state.", "The crystal's relaxation moved far from the starting structure.", "The crystal's relaxation began in space group Fm-3m with 8 atoms in the primitive cell, and didn't keep that symmetry.", "The magnetic order is undecided, since the lowest states are too close to rank with confidence.", "The gap depends on the order: in r²SCAN+U and on the same k-points, another state, with opposed spins and no net moment, has a gap that is 0.07 eV wider."]}, "run_times": {"this_property": ["HSE06 single point with band energies (8 atoms, 60 k-points, bands at 7 k-points, spin-polarised): 45 s on 16 vCPUs (AMD EPYC).", "r²SCAN+U single point with independent-particle optics, 2 runs (8 atoms, 392 k-points, spin-polarised): 36 s (1 k-point for the optics, 22 empty bands) and 3.5 min (36 empty bands) on 16 vCPUs (AMD EPYC).", "Together these used 78 vCPU-minutes."]}}